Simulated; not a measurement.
{"series": "A free film of a compound in the phase rutile (P4₂/mnm) with (101) faces, 5 layers of cations thick, at its crystal's own lattice, bare", "what_changes": "the compound", "about": "These values are gathered from the members' own records, and the series may have further members that aren't given here. A pair of members is compared in the methods that have both. The methods disagree on it if two put it in opposite orders, each by more than any stated margin, and it's otherwise too close to tell if one is within that margin. Signs are counted likewise. A percentage is null where the mean size is within the margin. Agreement between methods doesn't show that they're right.", "quantities": [{"quantity": "the mean surface energy of its two faces, in J/m²", "methods_and_checks": ["Single points, in VASP unless another code is named, on r²SCAN+rVV10 structures that the learned potential PET-MAD searched, at 0 K with static nuclei. One-shot HSE06 is HSE06's energy and levels on r²SCAN+rVV10's orbitals, without self-consistency. r²SCAN+rVV10's bare surface energies, as means over Wulff shapes, against 17 measured on oxides, nearly all by calorimetry on powders: 28% off on average (our mark is 25%), and 7 are too large in size; the changes between them are 79% off (mark 50%), and 37 of 49 go the right way. This missed our marks. The measurements disagree too: monoclinic ZrO2 has 3.45 J/m² by its heat of solution (Radha et al., 2009), and 1.93 by that of adsorbing water (Drazin and Castro, 2015). r²SCAN+rVV10's shifts of the outer atoms, against 18 from diffraction on TiO2, Al2O3, MgO and ZnO: 64% off on average (our mark is 40%), and 12 are too large in size; 16 of 18 have the right sign. This missed our marks. A search with twice the effort, from another seed, found a lower form, by over 0.02 J/m², in 0 of 40 bare films that keep their phase. The largest gain was 0.00 J/m², or 0% of their mean surface energy. The records give the forms so found, but a film with no such start may have missed as much."], "members": [{"member": "TiO2", "r²SCAN+rVV10": 1.509, "r²SCAN": 1.288, "PBEsol": 1.176, "LDA": 1.407, "one-shot HSE06": 1.16, "HSE06": 1.17}, {"member": "SnO2", "r²SCAN+rVV10": 1.933, "r²SCAN": 1.725, "PBEsol": 1.559, "LDA": 1.802, "one-shot HSE06": 1.642}, {"member": "GeO2", "r²SCAN+rVV10": 2.065, "r²SCAN": 1.795, "PBEsol": 1.613, "LDA": 1.945, "one-shot HSE06": 1.615}], "agreement": {"margin": 0.02, "all methods": {"on_each_member's_sign": {"agree": 3, "disagree": 0}, "on_each_pair's_order": {"agree": 2, "disagree": 1}}, "r²SCAN against r²SCAN+rVV10": {"on_each_member's_sign": {"agree": 3, "disagree": 0}, "on_each_pair's_order": {"agree": 3, "disagree": 0}, "mean_difference": -0.233, "mean_absolute_difference_as_percent_of_the_mean_size": 12.7, "mean_absolute_difference_in_changes_between_members_as_percent_of_their_mean_size": 11.2}, "PBEsol against r²SCAN+rVV10": {"on_each_member's_sign": {"agree": 3, "disagree": 0}, "on_each_pair's_order": {"agree": 3, "disagree": 0}, "mean_difference": -0.386, "mean_absolute_difference_as_percent_of_the_mean_size": 21.0, "mean_absolute_difference_in_changes_between_members_as_percent_of_their_mean_size": 21.4}, "LDA against r²SCAN+rVV10": {"on_each_member's_sign": {"agree": 3, "disagree": 0}, "on_each_pair's_order": {"agree": 3, "disagree": 0}, "mean_difference": -0.118, "mean_absolute_difference_as_percent_of_the_mean_size": 6.4, "mean_absolute_difference_in_changes_between_members_as_percent_of_their_mean_size": 5.2}, "one-shot HSE06 against r²SCAN+rVV10": {"on_each_member's_sign": {"agree": 3, "disagree": 0}, "on_each_pair's_order": {"agree": 2, "disagree": 1}, "mean_difference": -0.363, "mean_absolute_difference_as_percent_of_the_mean_size": 19.8, "mean_absolute_difference_in_changes_between_members_as_percent_of_their_mean_size": 28.6}}}, {"quantity": "the film's energy over the compound's usual crystal, in meV per cation", "methods_and_checks": ["Single points, in VASP unless another code is named, on r²SCAN+rVV10 structures that the learned potential PET-MAD searched, at 0 K with static nuclei. One-shot HSE06 is HSE06's energy and levels on r²SCAN+rVV10's orbitals, without self-consistency. r²SCAN+rVV10's bare surface energies, as means over Wulff shapes, against 17 measured on oxides, nearly all by calorimetry on powders: 28% off on average (our mark is 25%), and 7 are too large in size; the changes between them are 79% off (mark 50%), and 37 of 49 go the right way. This missed our marks. The measurements disagree too: monoclinic ZrO2 has 3.45 J/m² by its heat of solution (Radha et al., 2009), and 1.93 by that of adsorbing water (Drazin and Castro, 2015). r²SCAN+rVV10's shifts of the outer atoms, against 18 from diffraction on TiO2, Al2O3, MgO and ZnO: 64% off on average (our mark is 40%), and 12 are too large in size; 16 of 18 have the right sign. This missed our marks. A search with twice the effort, from another seed, found a lower form, by over 0.02 J/m², in 0 of 40 bare films that keep their phase. The largest gain was 0.00 J/m², or 0% of their mean surface energy. The records give the forms so found, but a film with no such start may have missed as much."], "members": [{"member": "TiO2", "r²SCAN+rVV10": 470.7, "r²SCAN": 401.6, "PBEsol": 366.9, "LDA": 438.9, "one-shot HSE06": 361.9, "HSE06": 365.0}, {"member": "SnO2", "r²SCAN+rVV10": 655.9, "r²SCAN": 585.4, "PBEsol": 529.0, "LDA": 611.4, "one-shot HSE06": 557.1}, {"member": "GeO2", "r²SCAN+rVV10": 597.2, "r²SCAN": 519.1, "PBEsol": 466.3, "LDA": 562.5, "one-shot HSE06": 467.0}], "agreement": {"margin": 3.0, "all methods": {"on_each_member's_sign": {"agree": 3, "disagree": 0}, "on_each_pair's_order": {"agree": 3, "disagree": 0}}, "r²SCAN against r²SCAN+rVV10": {"on_each_member's_sign": {"agree": 3, "disagree": 0}, "on_each_pair's_order": {"agree": 3, "disagree": 0}, "mean_difference": -72.6, "mean_absolute_difference_as_percent_of_the_mean_size": 12.6, "mean_absolute_difference_in_changes_between_members_as_percent_of_their_mean_size": 4.9}, "PBEsol against r²SCAN+rVV10": {"on_each_member's_sign": {"agree": 3, "disagree": 0}, "on_each_pair's_order": {"agree": 3, "disagree": 0}, "mean_difference": -121.0, "mean_absolute_difference_as_percent_of_the_mean_size": 21.0, "mean_absolute_difference_in_changes_between_members_as_percent_of_their_mean_size": 14.6}, "LDA against r²SCAN+rVV10": {"on_each_member's_sign": {"agree": 3, "disagree": 0}, "on_each_pair's_order": {"agree": 3, "disagree": 0}, "mean_difference": -37.0, "mean_absolute_difference_as_percent_of_the_mean_size": 6.4, "mean_absolute_difference_in_changes_between_members_as_percent_of_their_mean_size": 6.9}, "one-shot HSE06 against r²SCAN+rVV10": {"on_each_member's_sign": {"agree": 3, "disagree": 0}, "on_each_pair's_order": {"agree": 3, "disagree": 0}, "mean_difference": -113.0, "mean_absolute_difference_as_percent_of_the_mean_size": 19.6, "mean_absolute_difference_in_changes_between_members_as_percent_of_their_mean_size": 17.0}}}, {"quantity": "the film's gap, in eV", "methods_and_checks": ["Single points, in VASP unless another code is named, on r²SCAN+rVV10 structures that the learned potential PET-MAD searched, at 0 K with static nuclei. One-shot HSE06 is HSE06's energy and levels on r²SCAN+rVV10's orbitals, without self-consistency. The crystals' ionisation energies in HSE06, one-shot or self-consistent, against 9 from photoemission on oxides and GaN: 7% off on average (our mark is 10%), and 3 are too large in size; the changes between them are 71% off (mark 50%), and 24 of 27 go the right way. This missed our marks. A search with twice the effort, from another seed, found a lower form, by over 0.02 J/m², in 0 of 40 bare films that keep their phase. The largest gain was 0.00 J/m², or 0% of their mean surface energy. The records give the forms so found, but a film with no such start may have missed as much. One-shot gaps are wider than self-consistent ones by 10% in TiO2, 32% in CeO2, and within 5% of them in our other compounds that had both."], "members": [{"member": "TiO2", "r²SCAN+rVV10": 2.37, "one-shot HSE06": 3.98, "HSE06": 3.55}, {"member": "SnO2", "r²SCAN+rVV10": 1.31, "one-shot HSE06": 2.34}, {"member": "GeO2", "r²SCAN+rVV10": 2.16, "one-shot HSE06": 3.38}], "agreement": {"margin": 0.05, "all methods": {"on_each_member's_sign": {"agree": 3, "disagree": 0}, "on_each_pair's_order": {"agree": 3, "disagree": 0}}, "one-shot HSE06 against r²SCAN+rVV10": {"on_each_member's_sign": {"agree": 3, "disagree": 0}, "on_each_pair's_order": {"agree": 3, "disagree": 0}, "mean_difference": 1.29, "mean_absolute_difference_as_percent_of_the_mean_size": 66.1, "mean_absolute_difference_in_changes_between_members_as_percent_of_their_mean_size": 54.7}}}, {"quantity": "the crystal's ionisation energy through the film's faces, as their mean, in eV", "methods_and_checks": ["Single points, in VASP unless another code is named, on r²SCAN+rVV10 structures that the learned potential PET-MAD searched, at 0 K with static nuclei. One-shot HSE06 is HSE06's energy and levels on r²SCAN+rVV10's orbitals, without self-consistency. The crystals' ionisation energies in HSE06, one-shot or self-consistent, against 9 from photoemission on oxides and GaN: 7% off on average (our mark is 10%), and 3 are too large in size; the changes between them are 71% off (mark 50%), and 24 of 27 go the right way. This missed our marks. A search with twice the effort, from another seed, found a lower form, by over 0.02 J/m², in 0 of 40 bare films that keep their phase. The largest gain was 0.00 J/m², or 0% of their mean surface energy. The records give the forms so found, but a film with no such start may have missed as much. One-shot gaps are wider than self-consistent ones by 10% in TiO2, 32% in CeO2, and within 5% of them in our other compounds that had both."], "members": [{"member": "TiO2", "r²SCAN+rVV10": 6.79, "one-shot HSE06": 7.48, "HSE06": 7.49}, {"member": "SnO2", "r²SCAN+rVV10": 7.8, "one-shot HSE06": 8.67}, {"member": "GeO2", "r²SCAN+rVV10": 7.79, "one-shot HSE06": 8.69}], "agreement": {"margin": 0.05, "all methods": {"on_each_member's_sign": {"agree": 3, "disagree": 0}, "on_each_pair's_order": {"agree": 2, "disagree": 0, "too_close_to_tell": 1}}, "one-shot HSE06 against r²SCAN+rVV10": {"on_each_member's_sign": {"agree": 3, "disagree": 0}, "on_each_pair's_order": {"agree": 2, "disagree": 0, "too_close_to_tell": 1}, "mean_difference": 0.82, "mean_absolute_difference_as_percent_of_the_mean_size": 11.0, "mean_absolute_difference_in_changes_between_members_as_percent_of_their_mean_size": 20.8}}}, {"quantity": "the mean surface stress, in N/m", "methods_and_checks": ["Single points, in VASP unless another code is named, on r²SCAN+rVV10 structures that the learned potential PET-MAD searched, at 0 K with static nuclei. One-shot HSE06 is HSE06's energy and levels on r²SCAN+rVV10's orbitals, without self-consistency. It hasn't been checked against measurements. A search with twice the effort, from another seed, found a lower form, by over 0.02 J/m², in 0 of 40 bare films that keep their phase. The largest gain was 0.00 J/m², or 0% of their mean surface energy. The records give the forms so found, but a film with no such start may have missed as much."], "members": [{"member": "TiO2", "r²SCAN+rVV10": 0.35}, {"member": "SnO2", "r²SCAN+rVV10": 2.99}, {"member": "GeO2", "r²SCAN+rVV10": 0.93}]}]}